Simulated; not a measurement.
{"formula": "Li3CrF6", "space_group": "Pna2_1", "property": "electric field gradients and quadrupole couplings", "method": {"name": "r²SCAN+U (U = 1 eV on Cr)", "program": "dft", "known_error": "In our tests on 74 crystals, none a known magnet or with a U, 83 quadrupole couplings lay typically 10% from the measured ones, but small ones can be far off, and in four salts with nearly degenerate d orbitals Fe's Mössbauer splittings were mostly 1.6 to 3 times too large."}, "notes": ["The gradients are for atoms at rest. Vzz is the tensor's principal value of largest size. A coupling is the size of eQVzz/h, for the isotope's tabulated quadrupole moment Q (Stone, IAEA, INDC(NDS)-0833, 2021). A site's number counts its element's sites in the structure's order.", "The gradients are those of the magnetic state, whose order, uneven filling of the orbitals or slight distortion can give a site a gradient or an asymmetry that the structure's symmetry forbids. Where it makes a site's atoms differ, the largest is given. An NQR line leaves out the hyperfine field of that order, which would split it.", "The remaining notes are on the crystal's structure and ground state.", "In our tests on five chlorides and bromides, the gap in r²SCAN with a U was up to 1.5 eV too narrow. We have tested no fluoride, whose gap may be several eV too narrow.", "r²SCAN+U can choose the wrong magnetic order, or give one to a crystal that really has none."], "caution": "The crystal's structure or ground state is in some doubt; see the notes after the results.", "values": {"sites": {"Li1": {"Vzz_1e21_V_per_m2": 0.028, "asymmetry": 0.05, "Vzz_axis": "at 53° to its shortest bond (to F)", "isotope": "7Li", "quadrupole_coupling_size_MHz": 0.027, "highest_NQR_line_MHz": 0.013}, "Li2": {"Vzz_1e21_V_per_m2": -0.08, "asymmetry": 0.27, "Vzz_axis": "at 20° to its shortest bond (to F)", "isotope": "7Li", "quadrupole_coupling_size_MHz": 0.078, "highest_NQR_line_MHz": 0.039}, "Li3": {"Vzz_1e21_V_per_m2": 0.024, "asymmetry": 0.53, "Vzz_axis": "at 67° to its shortest bond (to F)", "isotope": "7Li", "quadrupole_coupling_size_MHz": 0.023, "highest_NQR_line_MHz": 0.012}, "Cr": {"Vzz_1e21_V_per_m2": 1.22, "asymmetry": 0.3, "isotope": "53Cr", "quadrupole_coupling_size_MHz": 4.44, "highest_NQR_line_MHz": 2.25}, "F1": {"Vzz_1e21_V_per_m2": 6.64, "asymmetry": 0.18}, "F2": {"Vzz_1e21_V_per_m2": 7.66, "asymmetry": 0.23}, "F3": {"Vzz_1e21_V_per_m2": 8.19, "asymmetry": 0.42}, "F4": {"Vzz_1e21_V_per_m2": 6.87, "asymmetry": 0.23}, "F5": {"Vzz_1e21_V_per_m2": 7.85, "asymmetry": 0.33}, "F6": {"Vzz_1e21_V_per_m2": 7.61, "asymmetry": 0.27}}}, "structure": {"cell": {"a": 9.502, "b": 8.375, "c": 4.971}, "sites": [["Li", "4a", 0.1018, 0.0522, 0], ["Li", "4a", 0.1257, 0.6399, 0.4914], ["Li", "4a", 0.1489, 0.4492, 0.9971], ["Cr", "4a", 0.1286, 0.2606, 0.4977], ["F", "4a", 0.01, 0.4166, 0.6735], ["F", "4a", 0.0221, 0.256, 0.1716], ["F", "4a", 0.0229, 0.0923, 0.6529], ["F", "4a", 0.2299, 0.4398, 0.3516], ["F", "4a", 0.2395, 0.2666, 0.817], ["F", "4a", 0.249, 0.1111, 0.317]], "relaxed_in": "r²SCAN+U (U = 1 eV on Cr)", "starting_structure": "a calculated one from the Materials Cloud three-dimensional crystals database, as copied in the data set Massive Atomic Diversity"}, "ground_state": {"method": "r²SCAN+U", "program": "dft", "energy_above_hull_meV_per_atom": 0, "magnetic_order": "antiferromagnetic", "kind_of_order_is_decided_in_this_method": false}, "notes_on_the_results": {"notes": ["The remaining notes are on the crystal's structure and ground state.", "The magnetic order is undecided, since the lowest states are too close to rank with confidence."]}, "run_times": {"this_property": ["r²SCAN+U single point with electric field gradients (40 atoms, 108 k-points, spin-polarised): 69 s on 16 vCPUs (AMD EPYC)."]}}